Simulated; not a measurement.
{"formula": "C9H18N4O5", "space_group": "P2_1", "property": "orbital make-up of the electronic states", "method": {"name": "r²SCAN+rVV10, with Löwdin's projections of the states", "program": "our DFT code", "known_error": "In our tests on 61 crystals, our DFT code and VASP agreed within 0.05 eV on a centre and 1 point on a share nine times in ten, but another choice of orbitals often changes a share by 10 to 60% of itself, and typically moves a centre by 0.1 eV, or by 0.3 for an early metal's d and 0.7 for a metal's p."}, "notes": ["Our DFT code projects the states on free atoms' orbitals, made orthogonal by Löwdin's method, and our own script averages over energy, so counts and shares are approximate.", "A shell's centre is the mean energy of the middle 80% of its filled states, over all its element's atoms, and its marks are the means around their 10% and 90% points. Its count includes its share of the bonds, so a formally empty shell has one too.", "What a shell has below the lowest energy that is counted, as in the 2s bands of N, O and F, is left out, so its count can be short.", "Energies are from the valence-band top, and states are counted down to −12 eV. A shell may have gaps between its marks, so its centre is a mean and needn't be a level. Weight in a distant band can pull a mark far out, and the centre too.", "The shares of the highest filled and the lowest empty state are means over any states that are degenerate with them. Those within 0.3 eV can differ, since a flatter band nearby can outweigh that state.", "The rest of the states lies in shells that aren't named, such as most elements' outer s, or in no orbital, as between the atoms.", "The remaining notes are on the crystal's structure and ground state.", "In a crystal of molecules, the gap in r²SCAN+rVV10 was typically 35 to 45% narrower than by G₀W₀ in our tests."], "values": {"filled_shells": {"C 2p": {"electrons_per_atom": 2.6, "centre_eV": -5.5, "lower_mark_eV": -9.4, "upper_mark_eV": -1.6}, "H 1s": {"electrons_per_atom": 0.6, "centre_eV": -6.51, "lower_mark_eV": -9.9, "upper_mark_eV": -3.7}, "O 2p": {"electrons_per_atom": 4.8, "centre_eV": -3.84, "lower_mark_eV": -7.9, "upper_mark_eV": -1.2}, "N 2p": {"electrons_per_atom": 3.7, "centre_eV": -5.85, "lower_mark_eV": -9.9, "upper_mark_eV": -1.6}}, "shares_within_0.3_eV_of_the_valence_band_top_percent": {"C 2p": 88, "N 2p": 6, "O 2p": 3, "H 1s": 1, "the rest": 1}, "shares_within_0.3_eV_of_the_conduction_band_bottom_percent": {"C 2p": 53, "O 2p": 27, "N 2p": 7, "H 1s": 4, "the rest": 9}, "shares_of_the_highest_filled_state_percent": {"C 2p": 87, "N 2p": 7, "O 2p": 3, "H 1s": 1, "the rest": 1}, "shares_of_the_lowest_empty_state_percent": {"C 2p": 53, "O 2p": 26, "N 2p": 7, "H 1s": 4, "the rest": 10}}, "structure": {"cell": {"a": 4.554, "b": 14.713, "c": 8.844, "beta": 90.44}, "sites": [["C", "2a", 0.0195, -0.0079, 0.2081], ["C", "2a", 0.041, 0, 0.4967], ["C", "2a", 0.0884, 0.0644, 0.1171], ["C", "2a", 0.1705, 0.9622, 0.3492], ["C", "2a", 0.2447, 0.9705, 0.6252], ["C", "2a", 0.2684, 0.7904, 0.8963], ["C", "2a", 0.2879, 0.4912, 0.9783], ["C", "2a", 0.408, 0.8309, 0.7568], ["C", "2a", 0.4628, 0.2601, 0.3533], ["H", "2a", 0.0656, 0.2246, 0.7723], ["H", "2a", 0.028, 0.6279, 0.4031], ["H", "2a", 0.0204, 0.851, 0.6239], ["H", "2a", 0.0859, 0.746, 0.8648], ["H", "2a", 0.1261, 0.623, 0.5844], ["H", "2a", 0.1162, 0.6073, 0.0906], ["H", "2a", 0.1811, 0.475, 0.4851], ["H", "2a", 0.1866, 0.844, 0.9705], ["H", "2a", 0.1663, 0.8881, 0.3567], ["H", "2a", 0.2314, 0.1273, 0.4608], ["H", "2a", 0.2618, 0.114, 0.1264], ["H", "2a", 0.2851, 0.7233, 0.2364], ["H", "2a", 0.3433, 0.3447, 0.7891], ["H", "2a", 0.3574, 0.2868, 0.638], ["H", "2a", 0.4011, 0.9825, 0.3433], ["H", "2a", 0.4273, 0.7497, 0.9597], ["H", "2a", 0.4662, 0.4759, 0.0547], ["H", "2a", 0.4118, 0.3765, 0.213], ["O", "2a", 0.1084, 0.6845, 0.2352], ["O", "2a", 0.2838, 0.2911, 0.4495], ["O", "2a", 0.3858, 0.2824, 0.7483], ["O", "2a", 0.4424, 0.0207, 0.6715], ["O", "2a", 0.4608, 0.6785, 0.6552], ["N", "2a", 0.0301, 0.1004, 0.4922], ["N", "2a", 0.1079, 0.5624, 0.0006], ["N", "2a", 0.1978, 0.8846, 0.6698], ["N", "2a", 0.2183, 0.4468, 0.853]], "relaxed_in": "r²SCAN+rVV10", "starting_structure": "a measured one from the Crystallography Open Database"}, "ground_state": {"method": "r²SCAN+rVV10", "program": "our DFT code", "energy_above_hull_meV_per_atom": 115, "magnetic_order": "none"}, "notes_on_the_results": {"notes": ["The remaining notes are on the crystal's structure and ground state.", "Its volume ends 6% smaller than in the measured structure from which it began. The calculation leaves out thermal and zero-point expansion."]}, "run_times": {"this_property": ["Our DFT code, r²SCAN+rVV10 single point with density of states (72 atoms, 54 k-points, 336-point k-mesh for the density of states): 4.1 min on 16 vCPUs (AMD EPYC)."]}}